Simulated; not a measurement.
{"title": "Co-reactant's ligand exchange, on β-Si₃N₄(0001) with 6.0 NH₂ and 6.0 NH per nm²: first SiH₂(NEt₂)₂ binds at N–H and loses NEt₂ as HNEt₂; and in this step NH₃ replaces the grafted group's NEt₂ with NH₂, releasing HNEt₂", "sort": "co-reactant's ligand exchange", "process": "Steps of this sort occur in a co-reactant's half-cycle of atomic layer deposition. These molecules and this surface are one of many combinations that were calculated for comparison, and need not be a working process.", "equation": "N–SiH₂(NEt₂)* + NH₃ → N–SiH₂(NH₂)* + HNEt₂", "notation": "A star marks what is bound to the surface. The atoms before a grafted atom count the surface's hydrogens that its ligands have taken, and it may be bonded to more. NEt₂ is diethylamido.", "surface": "β-Si₃N₄(0001) with 6.0 NH₂ and 6.0 NH per nm², carrying the product of N–H* + SiH₂(NEt₂)₂ → N–SiH₂(NEt₂)* + HNEt₂. Its Si atom is bonded to one NH of the face's own", "molecules": ["SiH₂(NEt₂)₂, bis(diethylamino)silane (BDEAS)", "NH₃, ammonia", "HNEt₂, diethylamine"], "series": [{"series": "on several surfaces: first SiH₂(NEt₂)₂ binds at X–H and loses NEt₂ as HNEt₂; and in this step NH₃ replaces the grafted group's NEt₂ with NH₂, releasing HNEt₂", "what_changes": "the surface", "here": "β-Si₃N₄(0001) with 6.0 NH₂ and 6.0 NH per nm²"}, {"series": "on β-Si₃N₄(0001) with 6.0 NH₂ and 6.0 NH per nm²: first SiH₂L₂ binds at N–H and loses L as HL; and in this step NH₃ replaces the grafted group's L with NH₂, releasing HL", "what_changes": "the ligand L", "here": "NEt₂"}, {"series": "on β-Si₃N₄(0001) with 6.0 NH₂ and 6.0 NH per nm²: first SiH₂(NEt₂)₂ binds at N–H and loses NEt₂ as HNEt₂; and in this step HY replaces the grafted group's NEt₂ with Y, releasing HNEt₂", "what_changes": "the molecule HY", "here": "NH₃"}, {"series": "on β-Si₃N₄(0001) with 6.0 NH₂ and 6.0 NH per nm²: first SiH₂(NEt₂)₂ binds at N–H and loses NEt₂ as HNEt₂; and in this step NH₃ replaces the grafted group's NEt₂ with NH₂, releasing HNEt₂, with or without a helper, whose own adsorption counts in energies from the gas", "what_changes": "the helping molecule", "here": "none"}], "method": {"slab": "The slab was cut from the bulk crystal, with five atomic planes. Its lowest layers are held at the bulk's places, and their cut bonds are capped with H. Its top was annealed with the learned potential PET-MAD-S 1.6, and r²SCAN+rVV10 then chose among several forms. The cell has r²SCAN+rVV10's own lattice constants. The crystal's own narrow channels run straight through the slab, to its held back. For this record DFT relaxed all but the 60 held atoms of the slab's 176 (Si₄₆C₄H₅₆N₇₀), in a periodic cell of 13.16 by 13.16 Å at 120° (1.50 nm²) that is 27.5 Å high.", "dft": "Plane-wave PAW DFT in our DFT code, with a cutoff of 510 eV (around which the plane waves fade out), the Γ point alone, Gaussian smearing of 0.01 eV and a dipole correction. Each gas is one molecule in a box, at the same cutoff. Structures were converged on r²SCAN+rVV10's own forces, to 0.03 eV/Å unless a doubt says otherwise, by our optimiser, in which a learned potential only chooses the next point. Each energy is then a single point with a search for lower electronic states, magnetic ones included. The values in HSE06-D3(BJ), rev-vdW-DF2, RPBE and ωB97M-V are such single points on r²SCAN+rVV10's structures, and not those methods' own minima or saddles. RPBE has no dispersion term, so can put a state that dispersion binds, as it does a large adsorbed molecule, far too high.", "search": "Paths were searched with the potential PET-MAD (PET-MAD-S 1.6, learned from r²SCAN without spin), with D3(BJ) added. From 4 choices of reacting atoms it relaxed 252 poses with the bonds half made, tried to climb from 35 of them to saddles, and drove the bonds from 20 other starts, and found 38 paths, repeats included. The choices were of these sorts: at the grafted Si, with the molecule's hydrogen going straight to the NEt₂; at the grafted Si, with the molecule's proton passed on by an NH₂ bonded to one Si; at the grafted Si, with the molecule's proton passed on by an NH bonded to two Si. A second learned potential made 157 further searches for saddles and relaxed 200 poses of the adsorbed gas. The path that is given began as the second potential's proposal. 9 of the lowest paths were then tried in DFT. The record gives one that runs downhill from the gas if there is one, and otherwise the lowest, preferring those without side reactions. Each saddle has a negative curvature in DFT, and was followed down on both sides. A lower path, or another reaction altogether, may exist. Any barrier between the gas and the path's start wasn't searched for in DFT.", "clusters": "A value “on a cluster” is the slab's in ωB97M-V, plus the named method's less ωB97M-V's on C4H17N3Si, which is cut from each structure around the reacting atoms, with H on its 1 cut bonds. A gas is its own cluster. Those runs are our DFT code's, all-electron and scalar-relativistic, with the functionals in x2c-TZVPPall with added diffuse functions, and with no counterpoise correction. CCSD(T) is on restricted Hartree–Fock orbitals, with a frozen core and frozen natural orbitals, in x2c-TZVPPall, and MP2 adds the step to x2c-QZVPPall with diffuse functions, without extrapolating. Whatever the cluster leaves out, such as most of a molecule's binding by dispersion, stays the hybrid's. As a test of the cut, the change from r²SCAN+rVV10 to ωB97M-V in the barrier differs by 0.01 eV between cluster and slab, or 1% of that value.", "zero_point_terms": "They are harmonic, from the vibrations of 16 atoms at and around the reacting bonds, with all the others held. Each is for r²SCAN+rVV10's own states, and needn't suit a method whose value is between others. None is given for a value whose free molecule isn't wholly among those atoms.", "warnings": "The optimiser's points go through the program's interface for dynamics, which can warn of a trajectory's energy whenever the search jumps to an unrelated structure. A real change of electronic state at a given structure shows against its single point, and is then listed as a doubt."}, "known_errors": ["This sort of step missed our check against measurements. Against 4 measured apparent activation energies, of silanes with silica's OH and of water with Al–CH₃, with zero-point terms added, r²SCAN+rVV10 was off by 0.27 eV on average (31% of their mean size), and too low in 2. On the same structures the error was 0.26 eV (30%) in HSE06-D3(BJ), 0.28 eV (33%) in rev-vdW-DF2, 0.48 eV (56%) in RPBE. Of 5 differences over 0.3 eV between those cases, r²SCAN+rVV10 had the right sign in 3, and was off by 0.45 eV (55%) on average. One reference was measured in supercritical CO₂, and one is our slope through two measured rates. No barrier of a metal precursor, or on a nitride, was checked. As a rough test of energies, one molecule's ligand exchanges in r²SCAN+rVV10 released this share of a whole cycle's measured heat, which includes the film's condensation: 72% for Al₂O₃.", "In 97 random steps of this kind, searched with one potential, a second search with twice the tries found a path more than 0.1 eV lower, or one with no barrier, in 16, where barriers averaged 0.9 eV. Three slower ones hadn't ended, and neither search can find a mechanism that wasn't among its routes.", "On our structures, mostly of non-metals, VASP's single points repeated 133 of r²SCAN+rVV10's barriers to 0.008 eV on average (1% of their mean size), and 159 reaction energies to 0.012 eV (1%). A finer k-mesh moved such values by under 0.01 eV on average (under 1%), and by 0.17 eV at most.", "Energies are electronic ones, extrapolated to no smearing, with no zero-point, thermal or entropy terms and no spin–orbit coupling. They hold for this slab and coverage, and the slab's size wasn't varied for this case."], "reacting_bonds": {"site_and_mechanism": "at the grafted Si, with the molecule's hydrogen going straight to the NEt₂", "bonds_to_form": ["H178–N164", "Si159–N177"], "bonds_to_break": ["N177–H178"], "bonds_free_to_break_or_stay": ["Si159–N164"]}, "outcome": "One saddle was found on the path.", "values": [{"quantity": "barrier", "definition": "The energy of the saddle less that of the adsorbed complex. The path itself starts 0.17 eV above the latter, and no barrier between those two was calculated.", "eV": {"r²SCAN+rVV10": 1.42, "CCSD(T) on a cluster": 1.63, "HSE06-D3(BJ)": 1.44, "rev-vdW-DF2": 1.31, "RPBE": 1.24, "ωB97M-V": 1.6}, "agreement": "The slab's 4 methods with dispersion span 0.29 eV, or 20% of r²SCAN+rVV10's value.", "zero_point_term_to_add_eV": {"r²SCAN+rVV10": -0.1}}, {"quantity": "saddle's energy from the gas", "definition": "The energy of the saddle less that of the reactants apart. It's negative where the saddle lies below the gas's level.", "eV": {"r²SCAN+rVV10": 1.11, "CCSD(T) on a cluster": 1.34, "HSE06-D3(BJ)": 1.15, "rev-vdW-DF2": 1.06, "RPBE": 1.37, "ωB97M-V": 1.31}, "agreement": "The slab's 4 methods with dispersion agree on the sign, and span 0.25 eV, or 23% of r²SCAN+rVV10's value. RPBE, without dispersion, has the same sign as r²SCAN+rVV10.", "zero_point_term_to_add_eV": {"r²SCAN+rVV10": -0.01}}, {"quantity": "reverse barrier", "definition": "The energy of the saddle less that of the path's end.", "eV": {"r²SCAN+rVV10": 1.32, "CCSD(T) on a cluster": 1.5, "HSE06-D3(BJ)": 1.37, "rev-vdW-DF2": 1.26, "RPBE": 1.55, "ωB97M-V": 1.49}, "agreement": "The slab's 4 methods with dispersion span 0.23 eV, or 17% of r²SCAN+rVV10's value.", "zero_point_term_to_add_eV": {"r²SCAN+rVV10": -0.1}}, {"quantity": "largest rise", "definition": "Each method's own largest rise from one state to a later one, between the reactants and the products, among the states that it calculated. In r²SCAN+rVV10 it's from the adsorbed complex to the saddle.", "eV": {"r²SCAN+rVV10": 1.42, "CCSD(T) on a cluster": 1.63, "HSE06-D3(BJ)": 1.44, "rev-vdW-DF2": 1.31, "RPBE": 1.37, "ωB97M-V": 1.6}, "agreement": "The slab's 4 methods with dispersion span 0.29 eV, or 20% of r²SCAN+rVV10's value.", "zero_point_term_to_add_eV": {"r²SCAN+rVV10": -0.1}}, {"quantity": "adsorption energy", "definition": "The energy of the adsorbed complex less that of the reactants apart. It's negative where the gas binds, before it reacts. Only places near the reacting sites were searched.", "eV": {"r²SCAN+rVV10": -0.31, "CCSD(T) on a cluster": -0.29, "HSE06-D3(BJ)": -0.3, "rev-vdW-DF2": -0.25, "RPBE": 0.14, "ωB97M-V": -0.29}, "agreement": "The slab's 4 methods with dispersion agree on the sign, and span 0.06 eV, or 19% of r²SCAN+rVV10's value. RPBE, without dispersion, has the opposite sign to r²SCAN+rVV10.", "zero_point_term_to_add_eV": {"r²SCAN+rVV10": 0.09}}, {"quantity": "reaction energy", "definition": "The energy of the products apart less that of the reactants apart. It's negative where the step releases energy. The surface after was relaxed from this path's end, and may not be in its lowest form.", "eV": {"r²SCAN+rVV10": 0.13, "CCSD(T) on a cluster": 0.21, "HSE06-D3(BJ)": 0.14, "rev-vdW-DF2": 0.12, "RPBE": -0.36, "ωB97M-V": 0.19}, "agreement": "The slab's 4 methods with dispersion agree on the sign, and span 0.07 eV, or 54% of r²SCAN+rVV10's value. RPBE, without dispersion, has the opposite sign to r²SCAN+rVV10."}, {"quantity": "reaction energy before anything leaves", "definition": "The energy of the path's end less that of the reactants apart.", "eV": {"r²SCAN+rVV10": -0.21, "CCSD(T) on a cluster": -0.16, "HSE06-D3(BJ)": -0.23, "rev-vdW-DF2": -0.19, "RPBE": -0.18, "ωB97M-V": -0.18}, "agreement": "The slab's 4 methods with dispersion agree on the sign, and span 0.05 eV, or 24% of r²SCAN+rVV10's value. RPBE, without dispersion, has the same sign as r²SCAN+rVV10.", "zero_point_term_to_add_eV": {"r²SCAN+rVV10": 0.09}}, {"quantity": "desorption energy of what leaves", "definition": "The energy of the products apart less that of the path's end. It includes the surface's relaxation afterwards, and no barrier to it was searched for.", "eV": {"r²SCAN+rVV10": 0.35, "CCSD(T) on a cluster": 0.37, "HSE06-D3(BJ)": 0.37, "rev-vdW-DF2": 0.31, "RPBE": -0.18, "ωB97M-V": 0.37}, "agreement": "The slab's 4 methods with dispersion agree on the sign, and span 0.06 eV, or 17% of r²SCAN+rVV10's value. RPBE, without dispersion, has the opposite sign to r²SCAN+rVV10."}], "rate_constants": {"about": "log₁₀ of rates in s⁻¹ over one saddle at one site, by harmonic transition-state theory. Each takes its method's energies, and r²SCAN+rVV10's quantum vibrations of the atoms that the zero-point terms cover, with those under 50 cm⁻¹ raised to that. The spread is that of the methods with dispersion. It isn't the whole error, since tunnelling, other paths, anharmonic motion and the other atoms' entropy are left out. None is given where a barrier is too low for the theory, or from a molecule that the method binds by under 3kT. They haven't been checked against measurements, and aren't rates of growth or etching.", "tables": [{"of": "From the gas over the saddle. It's for a free site and an ideal gas at 1 Torr, and holds while adsorbed molecules mostly desorb again. None is given where they would mostly fill the site.", "rates": [{"celsius": 100, "log10_per_second": {"r²SCAN+rVV10": -12.8, "CCSD(T) on a cluster": -15.9, "HSE06-D3(BJ)": -13.3, "rev-vdW-DF2": -12.2, "RPBE": -16.3, "ωB97M-V": -15.6}, "spread_in_decades": 3.7}, {"celsius": 200, "log10_per_second": {"r²SCAN+rVV10": -9.7, "CCSD(T) on a cluster": -12.2, "HSE06-D3(BJ)": -10.1, "rev-vdW-DF2": -9.2, "RPBE": -12.5, "ωB97M-V": -11.9}, "spread_in_decades": 3.0}, {"celsius": 300, "log10_per_second": {"r²SCAN+rVV10": -7.7, "CCSD(T) on a cluster": -9.8, "HSE06-D3(BJ)": -8.0, "rev-vdW-DF2": -7.3, "RPBE": -10.0, "ωB97M-V": -9.5}, "spread_in_decades": 2.5}, {"celsius": 400, "log10_per_second": {"r²SCAN+rVV10": -6.3, "CCSD(T) on a cluster": -8.0, "HSE06-D3(BJ)": -6.6, "rev-vdW-DF2": -5.9, "RPBE": -8.3, "ωB97M-V": -7.8}, "spread_in_decades": 2.1}]}, {"of": "From the adsorbed complex over the saddle. The molecule can desorb instead, so this doesn't rank gases by how readily they react.", "rates": [{"celsius": 100, "log10_per_second": {"r²SCAN+rVV10": -5.7, "CCSD(T) on a cluster": -8.6, "HSE06-D3(BJ)": -6.1, "rev-vdW-DF2": -4.3, "RPBE": null, "ωB97M-V": -8.2}, "spread_in_decades": 4.3}, {"celsius": 200, "log10_per_second": {"r²SCAN+rVV10": -2.0, "CCSD(T) on a cluster": -4.3, "HSE06-D3(BJ)": -2.3, "rev-vdW-DF2": -0.9, "RPBE": null, "ωB97M-V": -4.0}, "spread_in_decades": 3.4}, {"celsius": 300, "log10_per_second": {"r²SCAN+rVV10": 0.4, "CCSD(T) on a cluster": -1.5, "HSE06-D3(BJ)": 0.1, "rev-vdW-DF2": 1.3, "RPBE": null, "ωB97M-V": -1.2}, "spread_in_decades": 2.8}, {"celsius": 400, "log10_per_second": {"r²SCAN+rVV10": 2.1, "CCSD(T) on a cluster": 0.5, "HSE06-D3(BJ)": 1.9, "rev-vdW-DF2": null, "RPBE": null, "ωB97M-V": 0.7}}]}, {"of": "Backwards from the path's end over the saddle. The molecule can desorb instead, so this doesn't rank gases by how readily they react.", "rates": [{"celsius": 100, "log10_per_second": {"r²SCAN+rVV10": -4.8, "CCSD(T) on a cluster": -7.3, "HSE06-D3(BJ)": -5.5, "rev-vdW-DF2": -3.9, "RPBE": null, "ωB97M-V": -7.1}, "spread_in_decades": 3.4}, {"celsius": 200, "log10_per_second": {"r²SCAN+rVV10": -1.4, "CCSD(T) on a cluster": -3.3, "HSE06-D3(BJ)": -1.9, "rev-vdW-DF2": -0.7, "RPBE": null, "ωB97M-V": -3.2}, "spread_in_decades": 2.6}, {"celsius": 300, "log10_per_second": {"r²SCAN+rVV10": 0.9, "CCSD(T) on a cluster": -0.7, "HSE06-D3(BJ)": 0.4, "rev-vdW-DF2": 1.5, "RPBE": null, "ωB97M-V": -0.6}, "spread_in_decades": 2.2}, {"celsius": 400, "log10_per_second": {"r²SCAN+rVV10": 2.4, "CCSD(T) on a cluster": 1.1, "HSE06-D3(BJ)": 2.1, "rev-vdW-DF2": 2.9, "RPBE": null, "ωB97M-V": 1.2}, "spread_in_decades": 1.8}]}]}, "notes": ["A separate search over sites and conformers found no product of this equation alone that lies more than 0.05 eV below this path's."], "states": {"about": "All of these are r²SCAN+rVV10's, unless a key names another method. An atom's number is its place in the cell, and a bonded neighbour is any atom within about 1.3 times the sum of the covalent radii, which at a saddle can be a mere contact. Energies count from the surface before the step, with any arriving gas far away. An imaginary wavenumber is from DFT's curvature along a direction that the optimiser's model gave, so its size is a lower limit. Stiff vibrations are the harmonic ones above 1300 cm⁻¹, of the atoms around the reacting bonds alone. A slab's gap and edges are those of the whole thin slab at its k-points, surface states and underside included, so they aren't the material's own. Where a molecule has no bound empty level, its LUMO is a state of its box. The dipole is the whole cell's, and is positive where its positive end is on top.", "in_order": [{"state": "the surface before the step", "is": "a minimum", "lengths_Å": {"Si159–N164": 1.73}, "bonded_neighbours_Å": {"Si159": "H160 1.49, H161 1.50, N134 1.70, N164 1.73", "N164": "C163 1.46, C165 1.46, Si159 1.73"}, "bader_charges_e": {"Si159": 3.02, "N164": -1.52}, "gap_eV": {"r²SCAN+rVV10": 3.8, "HSE06-D3(BJ)": 4.25}, "band_edges_from_the_vacuum_eV": {"r²SCAN+rVV10": {"highest_filled": -4.36, "lowest_empty": -0.56}, "HSE06-D3(BJ)": {"highest_filled": -4.95, "lowest_empty": -0.7}}, "dipole_e_Å": 0.67}, {"state": "the arriving gas", "is": "a molecule of NH₃", "lengths_Å": {"N177–H178": 1.01}, "stiff_vibrations_per_cm": [1669, 1671, 3472, 3592, 3593], "bonded_neighbours_Å": {"N177": "H179 1.01, H178 1.01, H180 1.01", "H178": "N177 1.01"}, "bader_charges_e": {"N177": -1.05, "H178": 0.35}, "homo_lumo_gap_eV": {"r²SCAN+rVV10": 6.23, "HSE06-D3(BJ)": 6.76}}, {"state": "the adsorbed complex", "is": "a minimum off the path, the lowest that was found with the gas whole, which may lie at another site", "energy_eV": -0.31, "lengths_Å": {"N177–H178": 1.02, "H179–N142": 2.08, "N177–H156": 2.12}, "bonded_neighbours_Å": {"N142": "H148 1.01, H146 1.02, Si89 1.74", "H156": "N150 1.02", "N177": "H180 1.01, H178 1.02, H179 1.02", "H178": "N177 1.02", "H179": "N177 1.02"}, "bader_charges_e": {"N142": -1.55, "H156": 0.42, "N177": -1.14, "H178": 0.39, "H179": 0.4, "sum over the atoms from the gas": -0.01}, "gap_eV": {"r²SCAN+rVV10": 3.8, "HSE06-D3(BJ)": 4.27}, "dipole_e_Å": 0.64}, {"state": "the path's start", "is": "a minimum", "energy_eV": -0.14, "lengths_Å": {"H178–N164": 4.74, "Si159–N177": 2.92, "N177–H178": 1.01, "Si159–N164": 1.74}}, {"state": "the saddle", "is": "a saddle", "energy_eV": 1.11, "lengths_Å": {"H178–N164": 1.42, "Si159–N177": 1.88, "N177–H178": 1.2, "Si159–N164": 2.08}, "angles_deg": {"N177–H178–N164": 133, "Si159–N164–H178": 70, "H178–N177–Si159": 82, "N164–Si159–N177": 75}, "imaginary_wavenumber_per_cm": 1068, "bonded_neighbours_Å": {"Si159": "H161 1.49, H160 1.50, N134 1.77, N177 1.88, N164 2.08", "N164": "C165 1.45, C163 1.46, Si159 2.08", "N177": "H179 1.02, H180 1.03, H178 1.20, Si159 1.88", "H178": "N177 1.20"}, "bader_charges_e": {"Si159": 3.0, "N164": -1.3, "N177": -1.47, "H178": 0.5}, "gap_eV": {"r²SCAN+rVV10": 3.87, "HSE06-D3(BJ)": 4.37}, "dipole_e_Å": 0.45}, {"state": "the path's end", "is": "a minimum", "energy_eV": -0.21, "lengths_Å": {"H178–N164": 1.02, "Si159–N177": 1.73, "N177–H178": 2.41, "Si159–N164": 3.71}, "bonded_neighbours_Å": {"Si159": "H160 1.48, H161 1.49, N134 1.70, N177 1.73", "N164": "H178 1.02, C163 1.46, C165 1.46", "N177": "H179 1.01, H180 1.01, Si159 1.73", "H178": "N164 1.02"}, "bader_charges_e": {"Si159": 3.04, "N164": -1.06, "N177": -1.58, "H178": 0.37}, "gap_eV": {"r²SCAN+rVV10": 3.82, "HSE06-D3(BJ)": 4.29}, "dipole_e_Å": 0.59}, {"state": "the surface after the step", "is": "a minimum", "lengths_Å": {"Si159–N177": 1.71}, "stiff_vibrations_per_cm": [1586, 2143, 2175, 3334, 3515, 3638], "bonded_neighbours_Å": {"Si159": "H161 1.49, H160 1.49, N134 1.70, N177 1.71", "N177": "H179 1.01, H180 1.01, Si159 1.71"}, "bader_charges_e": {"Si159": 3.04, "N177": -1.59}, "gap_eV": {"r²SCAN+rVV10": 3.89, "HSE06-D3(BJ)": 4.37}, "band_edges_from_the_vacuum_eV": {"r²SCAN+rVV10": {"highest_filled": -4.48, "lowest_empty": -0.59}, "HSE06-D3(BJ)": {"highest_filled": -5.07, "lowest_empty": -0.7}}, "dipole_e_Å": 0.57}, {"state": "the leaving gas", "is": "a molecule of C₄H₁₁N", "lengths_Å": {"H178–N164": 1.02}, "bonded_neighbours_Å": {"N164": "H178 1.02, C165 1.45, C163 1.45", "H178": "N164 1.02"}, "bader_charges_e": {"N164": -1.04, "H178": 0.33}, "homo_lumo_gap_eV": {"r²SCAN+rVV10": 5.15, "HSE06-D3(BJ)": 5.58}}]}, "structures": {"about": "Positions in Å of the reacting groups and the atoms that hold them, with the vacuum along +z. The slab is periodic in its plane, so two bonded atoms may be printed a cell apart. The minima and saddles are r²SCAN+rVV10's.", "the path's start": "N134 1.90 8.98 14.49; Si159 2.26 9.51 16.09; H160 3.57 10.20 16.23; H161 2.10 8.33 16.98; C162 2.34 11.70 18.69; C163 1.63 11.93 17.36; N164 1.16 10.73 16.67; C165 -0.22 10.35 16.91; C166 -0.60 10.07 18.37; H167 1.69 11.19 19.41; H168 3.22 11.08 18.55; H169 2.66 12.65 19.13; H170 0.77 12.60 17.51; H171 2.31 12.48 16.70; H172 -0.91 11.11 16.50; H173 -0.41 9.44 16.33; H174 -0.52 10.97 18.98; H175 0.05 9.31 18.80; H176 -1.63 9.72 18.43; N177 4.45 7.58 15.91; H178 4.61 7.48 16.91; H179 4.29 6.66 15.53; H180 5.31 7.93 15.49", "the saddle": "N134 1.96 8.89 14.43; Si159 2.61 9.03 16.07; H160 2.80 10.52 16.03; H161 1.55 8.23 16.75; C162 5.47 10.55 17.41; C163 4.21 10.35 18.24; N164 3.53 9.10 17.94; C165 2.76 8.60 19.07; C166 3.62 7.94 20.15; H167 6.18 9.74 17.59; H168 5.24 10.57 16.34; H169 5.95 11.50 17.66; H170 4.48 10.39 19.30; H171 3.53 11.20 18.06; H172 2.17 9.42 19.52; H173 2.04 7.87 18.70; H174 4.37 8.63 20.55; H175 4.15 7.08 19.73; H176 3.00 7.59 20.98; N177 4.12 7.93 15.91; H178 4.21 8.18 17.08; H179 3.95 6.97 15.60; H180 4.92 8.27 15.36", "the path's end": "N134 1.98 8.92 14.42; Si159 2.35 9.40 16.02; H160 2.20 10.88 16.05; H161 1.43 8.82 17.04; C162 6.48 12.84 17.18; C163 5.46 12.62 18.29; N164 4.20 12.11 17.74; C165 3.10 12.09 18.70; C166 3.29 11.18 19.91; H167 6.64 11.91 16.62; H168 6.12 13.60 16.48; H169 7.43 13.16 17.59; H170 5.89 11.96 19.06; H171 5.24 13.57 18.78; H172 2.94 13.12 19.03; H173 2.20 11.79 18.16; H174 4.13 11.50 20.53; H175 3.47 10.15 19.59; H176 2.40 11.18 20.54; N177 3.93 8.95 16.55; H178 4.35 11.16 17.39; H179 3.99 8.24 17.27; H180 4.66 8.79 15.87"}, "run_times": ["search for the lowest product with the learned potential PET-MAD and D3(BJ), 2 runs (180 to 192 atoms): 994 to 998 s each on 16 vCPUs (AMD EPYC).", "first guesses at the step's saddles with the learned potential PET-MAD and D3(BJ), 2 runs (180 to 192 atoms): 801 to 1,052 s each on 16 vCPUs (AMD EPYC).", "relaxations with a learned potential, and not DFT, 3 runs (164 to 180 atoms): 51 to 64 s each on one shared H100.", "checks of the proposed structures with the learned potential PET-MAD and D3(BJ), 3 runs (180 to 192 atoms): 93 to 503 s each on 8 vCPUs (AMD EPYC).", "r²SCAN+rVV10 relaxation in our DFT code, with the learned potential PET-MAD choosing the steps, 16 runs (159 to 180 atoms): 33 to 96 s each on 16 vCPUs (AMD EPYC).", "r²SCAN+rVV10 single point in our DFT code, with a search for lower electronic states, 19 runs (159 to 180 atoms): 45 to 101 s each on 16 vCPUs (AMD EPYC).", "r²SCAN+rVV10 relaxation of a molecule in our DFT code, with the learned potential PET-MAD choosing the steps (33 atoms): 35 s on 16 vCPUs (AMD EPYC).", "r²SCAN+rVV10 single point of a molecule in our DFT code, with a search for lower electronic states (33 atoms): 39 s on 16 vCPUs (AMD EPYC).", "search for the step's paths with the learned potential PET-MAD and D3(BJ) (180 atoms): 13,764 s on 16 vCPUs (AMD EPYC).", "searches for saddles and their ends with a learned potential, and not DFT, 3 runs (180 atoms): 44 to 297 s each on one shared H100.", "turning groups about their bonds, with no energies: 6 s on 4 vCPUs (AMD EPYC).", "r²SCAN+rVV10 relaxation of a molecule in our DFT code, with the learned potential PET-MAD choosing the steps, 3 runs (4 to 16 atoms): 14 to 34 s each on 8 vCPUs (AMD EPYC).", "r²SCAN+rVV10 single point of a molecule in our DFT code, with a search for lower electronic states, 3 runs (4 to 16 atoms): 14 to 38 s each on 8 vCPUs (AMD EPYC).", "r²SCAN+rVV10 search for saddles and their ends in our DFT code, with the learned potential PET-MAD choosing the steps (180 atoms): 1,479 s on 16 vCPUs (AMD EPYC).", "rev-vdW-DF2 single point of a molecule in our DFT code, with a search for lower electronic states, 2 runs (4 to 16 atoms): 11 to 22 s each on 8 vCPUs (AMD EPYC).", "RPBE single point of a molecule in our DFT code, with a search for lower electronic states, 2 runs (4 to 16 atoms): 7 to 14 s each on 8 vCPUs (AMD EPYC).", "HSE06-D3(BJ) single point of a molecule in our DFT code, with a search for lower electronic states, 2 runs (4 to 16 atoms): 15 to 28 s each on 8 vCPUs (AMD EPYC).", "ωB97M-V single point of a molecule in our DFT code, with a search for lower electronic states, 2 runs (4 to 16 atoms): 38 to 71 s each on 8 vCPUs (AMD EPYC).", "rev-vdW-DF2 single point in our DFT code, with a search for lower electronic states (176 atoms): 49 s on 16 vCPUs (AMD EPYC).", "RPBE single point in our DFT code, with a search for lower electronic states (176 atoms): 36 s on 16 vCPUs (AMD EPYC).", "HSE06-D3(BJ) single point in our DFT code, with a search for lower electronic states (176 atoms): 18 s on one H200.", "ωB97M-V single point in our DFT code, with a search for lower electronic states (176 atoms): 31 s on one H200.", "rev-vdW-DF2 single points on 4 structures in our DFT code, with a search for lower electronic states (180 atoms): 192 s on 16 vCPUs (AMD EPYC).", "RPBE single points on 4 structures in our DFT code, with a search for lower electronic states (180 atoms): 154 s on 16 vCPUs (AMD EPYC).", "HSE06-D3(BJ) single points on 4 structures in our DFT code, with a search for lower electronic states (180 atoms): 64 s on one H100.", "ωB97M-V single points on 4 structures in our DFT code, with a search for lower electronic states (180 atoms): 96 s on one H200.", "r²SCAN+rVV10 force constants by finite differences in our DFT code, 5 runs (164 to 180 atoms): 629 to 1,841 s each on 16 vCPUs (AMD EPYC, Intel Xeon).", "r²SCAN+rVV10 force constants by finite differences in our DFT code, 2 runs (4 to 16 atoms): 47 to 201 s each on 8 vCPUs (AMD EPYC).", "single points of a molecule or a capped cluster in HSE06-D3(BJ), ωB97M-V, r²SCAN+rVV10, in a triple-zeta basis, in our DFT code, 7 runs (4 to 25 atoms): 4 to 24 s each on 8 vCPUs (AMD EPYC).", "CCSD(T) of a molecule or a capped cluster in a triple-zeta basis, with MP2 in a quadruple-zeta one, in our DFT code, 4 runs (21 to 25 atoms): 73 to 207 s each on 16 vCPUs (AMD EPYC).", "CCSD(T) of a molecule or a capped cluster in a triple-zeta basis, with MP2 in a quadruple-zeta one, in our DFT code, 3 runs (4 to 16 atoms): 5 to 52 s each on 8 vCPUs (AMD EPYC)."]}